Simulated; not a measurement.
{"formula": "Na3Pb2PaSe6", "space_group": "C2/m", "property": "relaxed structure and formation energy", "method": {"name": "r²SCAN+rVV10", "program": "dft", "known_error": "On compounds of Pa to Cm in our tests, with or without rVV10, it missed over 50 measured formation enthalpies by 0.07 to 0.08 eV per atom and 147 volumes by 2.2% on average. Its competing phases and elements may have used any of our builds. Put on one zero, their energies agreed within 0.13 meV per atom in nine of ten, but about one magnetic run in fifty ended in another state."}, "notes": ["A learned potential took the relaxation's first steps, and DFT finished it. No distortion of lower symmetry was looked for, except any that an order of spins or orbitals brings, so the crystal may be unstable against one.", "The values with spin–orbit coupling rest on a further run, with no atom moved. All the others leave it out. With Pa to Cm we haven't tested the coupling's effect on the formation energy against measurement, and it can differ much between functionals and between programs.", "The hull is built from a list of measured and predicted phases of these elements, in the same method. Most of those were relaxed by a learned potential and then loosely by DFT, which in a few left the potential's cell as it was.", "In our tests the cohesive energies of Th to Cm missed by up to 1 eV per atom.", "Without spin–orbit coupling, which lowers free atoms of Tl, Pb, Bi and Po, the cohesive energy is too high.", "A label such as Na1 counts that element's sites, in the structure's order.", "The formation energy is relative to bcc Na, fcc Pb, tetragonal Pa and trigonal Se.", "Our list of phases has no other structure of this formula, so none was compared.", "Few compounds of Pa have been made, so a missing competing phase is likelier than usual.", "Protactinium has no stable isotope, so this crystal is radioactive.", "Without spin–orbit coupling, the gap in r²SCAN+rVV10 of a compound of Pb, Bi or Po can be far wider than the real one, as it is in PbTe and Bi₂Te₃.", "With spin–orbit coupling a gap in r²SCAN+rVV10 is usually too narrow, so it needn't be nearer the real one than the gap without."], "structure": {"cell": {"a": 7.422, "b": 12.858, "c": 7.206, "beta": 110.29}, "sites": [["Na", "2a", 0, 0, 0], ["Na", "4g", 0, 0.3254, 0], ["Pb", "4h", 0, 0.1653, 0.5], ["Pa", "2d", 0, 0.5, 0.5], ["Se", "4i", 0.2739, 0, 0.7377], ["Se", "8j", 0.234, 0.3462, 0.7405]], "relaxed_in": "r²SCAN+rVV10", "before_relaxation": {"source": "a calculated one from the Alexandria database", "space_group": "C2/m", "cell": {"a": 7.504, "b": 13.005, "c": 7.341, "beta": 110.18}, "sites": [["Na", "2a", 0, 0, 0], ["Na", "4g", 0, 0.3263, 0], ["Pb", "4h", 0, 0.1655, 0.5], ["Pa", "2d", 0, 0.5, 0.5], ["Se", "4i", 0.274, 0, 0.7335], ["Se", "8j", 0.2322, 0.3469, 0.7369]]}}, "values": {"formation_energy_eV_per_atom": -1.255, "energy_above_hull_meV_per_atom": 0, "cohesive_energy_eV_per_atom": 3.98, "band_gap_eV": 1.45, "gap_is_direct": false, "least_direct_gap_eV": 1.47, "density_g_per_cm3": 6.12, "volume_Å3_per_atom": 26.88, "magnetic_order": "none", "formation_energy_with_spin_orbit_eV_per_atom": -1.223, "band_gap_with_spin_orbit_eV": 1.28, "least_direct_gap_with_spin_orbit_eV": 1.3, "dimensions_of_bonding": 3, "is_polar": false, "nearest_neighbours_Å": {"Pa–Se": 2.78, "Na–Se": 2.96, "Pb–Se": 3.03}, "neighbours": {"Na1": "6 Se (4 at 2.96 and 2 at 3.22 Å) [NaSe₆ octahedron, angles 84 to 96°]", "Na2": "6 Se (2 at 2.97, 2 at 3.04 and 2 at 3.11 Å) [NaSe₆ octahedron, angles 82 to 94°]", "Pb": "6 Se (2 at 3.03, 2 at 3.05 and 2 at 3.06 Å) [PbSe₆ octahedron, angles 81 to 95°]", "Pa": "6 Se (2 at 2.78 and 4 at 2.80 Å) [PaSe₆ octahedron]", "Se1": "1 Pa at 2.78 Å, 2 Pb at 3.03 Å and 3 Na (2 at 3.04 and 1 at 3.22 Å)", "Se2": "1 Pa at 2.80 Å, 3 Na (1 at 2.96, 1 at 2.97 and 1 at 3.11 Å) and 2 Pb at 3.05 and 3.06 Å"}, "lowest_mixture_of_other_formulas": [{"formula": "Na3PaSe4", "space_group": "P2/c", "share_of_atoms": 0.667, "formation_energy_eV_per_atom": -1.528, "structure_is_by_analogy": true}, {"formula": "PbSe", "space_group": "Fm-3m", "share_of_atoms": 0.333, "formation_energy_eV_per_atom": -0.669, "structure_is_from": "the Materials Project"}], "energy_above_that_mixture_meV_per_atom": -13}, "notes_on_the_results": {"notes": ["Through its 6 Se, each Na shares edges with 6 Na, 4 Pb and 2 Pa, and corners with 4 Pb and 2 Pa. Through its 6 Se, Pb shares edges with 6 Na, 3 Pb and 3 Pa, and corners with 6 Na. Through its 6 Se, Pa shares edges with 6 Na and 6 Pb, and corners with 6 Na.", "No moments survive from a start with parallel spins.", "The band gap is indirect, from the zone-boundary point k = (0, 1, 0) to the zone-boundary point k = (0, 1, 0.5). The least direct gap lies at the zone-boundary point k = (0, 1, 0). Here k is in the reciprocal axes of the conventional cell."]}, "run_times": {"relaxation_and_ground_state": ["The learned potential PET-MAD, first guess at the structure, which DFT may not use (12 atoms): 14 s on 4 vCPUs (AMD EPYC).", "r²SCAN+rVV10 single point, 2 runs (12 atoms): 15 s (3×3×3 k-mesh) and 22 s (30 k-points, spin-polarised) on 4 vCPUs (Intel Xeon).", "r²SCAN+rVV10 single point (12 atoms, 5×5×5 k-mesh): 7 s on 16 vCPUs (AMD EPYC).", "r²SCAN+rVV10 relaxation (12 atoms, 30 k-points, 6 steps): 11 s on 16 vCPUs (Intel Xeon).", "r²SCAN+rVV10 single point with band energies, 2 runs (12 atoms, 36 k-points): 11 s (bands at 78 k-points) and 14 s (bands at 73 k-points) on 16 vCPUs (Intel Xeon).", "r²SCAN+rVV10 single point with band energies (12 atoms, 36 k-points, bands at 17 k-points): 24 s on 4 vCPUs (Intel Xeon).", "r²SCAN+rVV10+SOC single point with band energies, 2 runs (12 atoms, 3×3×3 k-mesh): 13 s (bands at 9 k-points) and 16 s (with a search for the band edges over many further k-points) on 16 vCPUs (Intel Xeon).", "Together these used 24 vCPU-minutes."]}}